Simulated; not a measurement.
{"formula": "SrSc4O6", "space_group": "Cmcm", "property": "surface energy and work function", "of": {"face": "(0 0 1)", "termination": "half a plane of SrO, with O at 1.56 Å beneath it as cut"}, "method": {"name": "r²SCAN on a slab", "program": "dft", "known_error": "In our r²SCAN tests, work functions were 0.2 eV too low on average and up to 0.7 (37 faces of 16 crystals), and five elements' mean surface energies within 21% of measurement; compounds' are untested."}, "notes": ["The surface stress is rough: in our test on one face of a metal, it went from 0.8 to 1.9 N/m with the mesh and the thickness.", "The cut leaves half of one plane on each side, and a face that ends in a whole plane can have very different values.", "The cut breaks 18.2 Sr–O (2.55 to 2.92 Å) and 6.1 Sc–O (2.03 Å) bonds per nm², for the two new faces together.", "The slab is bare and stoichiometric. A learned potential (PET-OMat) chose its cut and starting positions, from which r²SCAN relaxed it. A reconstruction may have been missed, and no other thickness was tried."], "caution": "Some of these results are doubtful; see the notes after them.", "structure": {"cell": {"a": 3.161, "b": 10.436, "c": 16.064}, "sites": [["Sr", "4c", 0, 0.1549, 0.25], ["Sc", "8f", 0, 0.0986, 0.6319], ["Sc", "8f", 0, 0.363, 0.5421], ["O", "4a", 0, 0, 0], ["O", "4c", 0, 0.8331, 0.25], ["O", "8f", 0, 0.2722, 0.0853], ["O", "8f", 0, 0.4655, 0.6531]], "relaxed_in": "r²SCAN", "starting_structure": "a calculated one from the Alexandria database", "slab": {"atoms": 44, "thickness_A": 16.1, "surface_cell": {"a": 3.16, "b": 10.44, "gamma": 90.0}}}, "values": {"surface_energy_J_per_m2": 1.18, "work_function_eV": 2.95, "tensile_surface_stress_averaged_over_directions_N_per_m": 0.5, "outer_atoms_move_out_from_slab_middle_A": {"Sr": 0.22, "O": -0.11}}, "ground_state": {"method": "r²SCAN", "program": "dft", "energy_above_hull_meV_per_atom": 78, "magnetic_order": "none"}, "notes_on_the_results": {"notes": ["Those differ slightly, which adds to the error of any difference between the runs, and can by itself fail a check.", "Another cut of this face gives 1.26 J/m², as the mean of its two sides."]}, "run_times": {"this_property": ["The learned potential PET-OMat, first guess at the structure, which DFT may not use (22 atoms): 11 s on 4 vCPUs (AMD EPYC).", "The learned potential PET-OMat, screening and relaxations of candidate slabs, 5 runs: from 11 s (at most 112 atoms) to 6.2 min (at most 112 atoms, 14 faces) on 16 vCPUs (AMD EPYC), summing to 14 min.", "r²SCAN relaxation in a fixed cell, 2 runs (cell with vacuum): 2.5 min (110 atoms, 18 k-points, 9 steps) and 4.3 min (154 atoms, 12 k-points, 6 steps) on 16 vCPUs.", "r²SCAN relaxation in a fixed cell (44 atoms, 48 k-points, cell with vacuum, 9 steps): 7 s on one H100 GPU.", "r²SCAN single point, 3 runs: from 58 s (44 atoms, 540 k-points) to 3.1 min (22 atoms, 984 k-points) on 16 vCPUs, summing to 7.0 min.", "r²SCAN single point, 2 runs: 2.0 min (22 atoms, 896 k-points) and 4.2 min (44 atoms, 108 k-points, cell with vacuum) on 4 vCPUs.", "r²SCAN single point (22 atoms, 900 k-points): 4 s on one H100 GPU.", "r²SCAN single point (154 atoms, 24 k-points, cell with vacuum): 8.8 min on 32 vCPUs (Intel Xeon).", "r²SCAN single point (22 atoms, 180 k-points, cell with vacuum): 75 s on 16 vCPUs (Intel Xeon).", "r²SCAN relaxation in a fixed cell (22 atoms, 84 k-points, cell with vacuum, 6 steps): 6.2 min on 16 vCPUs (Intel Xeon).", "Together these used 15 vCPU-hours and 10 s of an H100.", "These runs were for 4 cuts of its faces together."]}}